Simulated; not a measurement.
{"material": "ErAs on Si(001)", "family": "metallic compounds on silicon and germanium", "design": {"semiconductor": "Si", "face": "(001)", "contact": "ErAs"}, "name": "ErAs on Si(001)", "semiconductor": "Si", "semiconductor_face": "(001)", "contact": "ErAs", "contact_structure": "rock salt", "contact_space_group": "Fm-3m", "spin": "none, so any magnetic order is left out", "terminating_element": null, "segregated_element": null, "method": "Periodic cells of alternating semiconductor and contact, each with two interfaces and its own orientation of the contact, which takes the strain. The learned potential PET-MAD chose each cell's endings and arrangement. Our DFT code then relaxed all but the semiconductor's middle in r²SCAN (PAW, 480 eV). A barrier joins r²SCAN's Fermi level to the bulk's HSE06 band edges through the electrostatic potential in that middle, with spin–orbit coupling in the valence edge. It and the interface energy are means of the cell's two interfaces. The interface energy is against the bulk semiconductor and the strained contact, whose strain energy is the learned potential's, at the chemical potentials given, and against the pure element for any added atoms. A relaxation has settled once its forces are under 0.12 eV/Å and the next step promises under 0.03 eV, or once they are under 0.35 eV/Å and two steps have gained under 0.03 eV.", "check_against_measurements": {"summary": "This method failed its comparison with measurements on such contacts. Against published barriers of 12 compound contacts on Si and Ge, half of them sputtered nitrides and most with one reading, it was 0.30 eV off (root mean square). The difference between two contacts was 0.36 eV off, which is worse than the 0.26 eV of predicting none, and had the right sign in only 7 of 18 pairs that differ by 0.2 eV or more. Three of the nitrides, including the worst miss, had an amorphous layer at the interface, which the calculation lacks, but it fails without them too. SiGe and interface energies are unchecked. So these values are this method's, and aren't known to be a real contact's.", "properties": {}}, "known_limit": "Where our DFT code holds a lanthanide's 4f shell in the core, it uses pslibrary's PAW files with an added f projector. That projector was set by agreement with VASP, so a repeat in VASP isn't wholly independent.", "notes": ["arsenic's chemical potential is against its layers as r²SCAN relaxed them, which lie much further apart than in grey arsenic", "the 4f electrons of Er are held in the core, as for a trivalent atom", "every interface is clean and at 0 K; the search lets the outer 3 to 4 Å of each crystal mix, which for a reactive metal can take up most or all of the contact, as that may be only 11 Å thick", "the search is short and can miss the lowest arrangement, and the barriers have no image lowering or band bending", "the k-mesh is shifted to leave out the zone's centre, so states at a band's very edge aren't sampled; a negative barrier means that the Fermi level lies in the band, and its size is rough", "VASP supplied the band edges' small steps from the k-mesh to the true extrema, and the spin–orbit shift", "the learned potential was given Y in place of Er"], "caution": "Some of these results are doubtful; see the notes after them.", "electron_barrier_eV": 0.24, "hole_barrier_eV": 0.88, "hse06_band_gap_eV": 1.12, "interface_energy_J_per_m2": 1.44, "values_are": "means over the cells", "cells_without_a_result": 0, "barrier_standard_error_eV": 0.16, "barrier_standard_error_is": "from these cells' scatter", "chemical_potentials_against_the_elements_eV": {"Si": 0.0, "Er": -1.8, "As": -1.8}, "cells": [{"contact_face": "(110)", "contact_strains_percent": [0.4, -5.3], "area_angstrom2": 88.8, "formula": "As25Er28Si103", "electron_barrier_eV": 0.4, "hole_barrier_eV": 0.72, "interface_energy_J_per_m2": 1.32, "k_mesh": [4, 2, 1], "largest_force_eV_per_angstrom": 0.069, "relaxation_settled": true, "thickest_mixed_layer_angstrom": 0.0, "contact_atoms": 53, "contact_atoms_over_3.6_angstrom_from_the_semiconductors": 33, "structure_from_the_learned_potential": {"lattice_angstrom": [[7.693, 0.0, 0.0], [0.0, 11.539, 0.0], [-3.847, 0.107, 37.503]], "species": ["As", "As", "Er", "Er", "Er", "Er", "As", "As", "Er", "Er", "As", "As", "As", "Er", "Er", "Si", "Si", "Si", "Si", "Si", "Si", "Si", "Si", "Si", "Si", "Si", "Si", "Si", "Si", "Si", "Si", "Si", "Si", "Si", "Si", "Si", "Si", "Si", "Si", "Si", "Si", "Si", "Si", "Si", "Si", "Si", "Si", "Si", "Si", "Si", "Si", "Si", "Si", "Si", "Si", "Si", "Si", "Si", "Si", "Si", "Si", "Si", "Si", "Si", "Si", "Si", "Si", "Si", "Si", "Si", "Si", "Si", "Si", "Si", "Si", "Si", "Si", "Si", "Si", "Si", "Si", "Si", "Si", "Si", "Si", "Si", "Si", "Si", "Si", "Si", "Si", "Si", "Si", "Si", "Si", "Si", "Si", "Si", "Si", "Si", "Si", "Si", "Si", "Si", "Si", "Si", "Si", "Si", "Si", "Si", "Si", "Si", "Si", "Si", "Si", "Si", "Si", "Si", "Er", "Er", "As", "As", "Er", "Er", "As", "As", "Er", "Er", "Er", "Er", "As", "As", "Er", "Er", "Er", "Er", "As", "As", "As", "As", "Er", "Er", "Er", "Er", "As", "As", "As", "As", "Er", "Er", "Er", "Er", "As", "As", "As", "As"], "cartesian_positions_angstrom": [[3.842, 5.636, -14.703], [7.696, 5.668, -14.69], [0.02, 2.824, -14.628], [3.816, 2.776, -14.617], [3.842, 8.516, -14.6], [7.682, 8.536, -14.61], [7.657, 11.461, -14.37], [3.847, 11.436, -14.323], [5.732, 5.589, -12.62], [1.958, 5.66, -12.624], [1.901, 2.769, -12.47], [1.975, 8.446, -12.492], [5.708, 8.408, -12.48], [1.839, 11.335, -12.19], [5.797, 11.262, -12.157], [7.478, 3.499, -11.533], [4.089, 3.165, -11.511], [7.694, 7.853, -11.345], [3.872, 5.331, -10.38], [0.018, 5.632, -10.272], [7.611, 1.593, -10.188], [3.846, 10.48, -10.174], [7.697, 9.869, -10.183], [3.884, 1.428, -9.88], [1.991, 5.705, -8.965], [5.736, 5.722, -8.961], [5.741, 9.786, -8.868], [1.96, 9.782, -8.87], [1.843, 1.849, -8.793], [5.826, 1.844, -8.678], [1.978, 7.719, -7.633], [5.736, 7.727, -7.632], [1.902, 3.837, -7.516], [5.788, 3.864, -7.488], [1.893, 0.013, -7.363], [5.792, 11.523, -7.316], [3.834, 0.001, -6.063], [3.84, 3.849, -6.146], [3.854, 7.692, -6.178], [0.007, -0.01, -6.025], [0.005, 3.854, -6.122], [0.008, 7.701, -6.232], [3.846, 1.923, -4.76], [3.846, 5.77, -4.76], [3.846, 9.616, -4.76], [0.0, 1.923, -4.76], [0.0, 5.77, -4.76], [0.0, 9.616, -4.76], [5.77, 9.616, -3.4], [5.77, 1.923, -3.4], [5.77, 5.77, -3.4], [1.923, 9.616, -3.4], [1.923, 1.923, -3.4], [1.923, 5.77, -3.4], [5.77, 11.539, -2.04], [5.77, 3.846, -2.04], [5.77, 7.693, -2.04], [1.923, 11.539, -2.04], [1.923, 3.846, -2.04], [1.923, 7.693, -2.04], [0.0, 7.693, -0.68], [0.0, 0.0, -0.68], [0.0, 3.846, -0.68], [3.846, 7.693, -0.68], [3.846, 0.0, -0.68], [3.846, 3.846, -0.68], [0.0, 9.616, 0.68], [0.0, 1.923, 0.68], [0.0, 5.77, 0.68], [3.846, 9.616, 0.68], [3.846, 1.923, 0.68], [3.846, 5.77, 0.68], [1.923, 5.77, 2.04], [1.923, 9.616, 2.04], [1.923, 1.923, 2.04], [5.77, 5.77, 2.04], [5.77, 9.616, 2.04], [5.77, 1.923, 2.04], [1.923, 7.693, 3.4], [1.923, 11.539, 3.4], [1.923, 3.846, 3.4], [5.77, 7.693, 3.4], [5.77, 11.539, 3.4], [5.77, 3.846, 3.4], [3.846, 3.846, 4.76], [3.846, 7.693, 4.76], [3.846, 0.0, 4.76], [0.0, 3.846, 4.76], [0.0, 7.693, 4.76], [0.0, 0.0, 4.76], [3.846, 5.769, 6.08], [3.839, 9.616, 6.147], [3.849, 1.922, 6.147], [7.691, 5.769, 6.08], [7.696, 9.616, 6.147], [7.684, 1.922, 6.147], [1.922, 5.804, 7.404], [5.768, 5.727, 7.406], [1.919, 1.941, 7.509], [5.767, 9.588, 7.509], [5.766, 1.937, 7.539], [1.921, 9.593, 7.539], [5.771, 7.595, 8.781], [1.92, 3.934, 8.777], [1.92, 0.002, 8.878], [5.765, 11.526, 8.879], [1.924, 7.631, 8.877], [5.766, 3.897, 8.876], [7.689, 11.531, 10.247], [3.841, 11.531, 10.249], [3.912, 7.493, 10.208], [0.06, 4.035, 10.206], [3.777, 4.034, 10.206], [7.629, 7.491, 10.209], [0.23, 2.1, 11.5], [3.61, 2.096, 11.498], [7.457, 9.429, 11.498], [4.072, 9.426, 11.503], [5.761, 5.658, 11.938], [1.915, 5.862, 11.932], [1.916, 8.731, 12.399], [5.766, 2.792, 12.398], [5.762, 11.492, 12.65], [1.913, 0.033, 12.652], [3.841, 5.766, 14.193], [7.685, 5.765, 14.193], [3.86, 2.85, 14.552], [7.661, 2.848, 14.554], [3.817, 8.684, 14.555], [0.014, 8.682, 14.555], [3.838, 11.537, 14.696], [7.685, 11.535, 14.698], [5.76, 11.531, 16.751], [5.763, 5.771, 16.426], [1.916, 11.54, 16.752], [1.915, 5.758, 16.426], [1.917, 8.642, 16.606], [1.916, 2.893, 16.6], [5.761, 8.639, 16.6], [5.761, 2.89, 16.608], [3.839, 8.645, 18.72], [3.838, 2.884, 18.716], [7.685, 8.644, 18.713], [7.687, 2.886, 18.714], [7.688, 5.764, 18.583], [7.682, 11.54, 18.844], [3.84, 5.764, 18.58], [3.838, 11.538, 18.85], [1.924, 5.767, 20.709], [1.904, 11.533, 20.967], [5.759, 5.774, 20.702], [5.765, 11.528, 20.968], [5.765, 2.879, 20.822], [5.77, 8.658, 20.813], [1.914, 2.878, 20.828], [1.908, 8.653, 20.808]]}, "structure_relaxed_in_r2scan": {"lattice_angstrom": [[7.693, 0.0, 0.0], [0.0, 11.539, 0.0], [-3.844, 0.119, 37.314]], "species": ["As", "As", "Er", "Er", "Er", "Er", "As", "As", "Er", "Er", "As", "As", "As", "Er", "Er", "Si", "Si", "Si", "Si", "Si", "Si", "Si", "Si", "Si", "Si", "Si", "Si", "Si", "Si", "Si", "Si", "Si", "Si", "Si", "Si", "Si", "Si", "Si", "Si", "Si", "Si", "Si", "Si", "Si", "Si", "Si", "Si", "Si", "Si", "Si", "Si", "Si", "Si", "Si", "Si", "Si", "Si", "Si", "Si", "Si", "Si", "Si", "Si", "Si", "Si", "Si", "Si", "Si", "Si", "Si", "Si", "Si", "Si", "Si", "Si", "Si", "Si", "Si", "Si", "Si", "Si", "Si", "Si", "Si", "Si", "Si", "Si", "Si", "Si", "Si", "Si", "Si", "Si", "Si", "Si", "Si", "Si", "Si", "Si", "Si", "Si", "Si", "Si", "Si", "Si", "Si", "Si", "Si", "Si", "Si", "Si", "Si", "Si", "Si", "Si", "Si", "Si", "Si", "Er", "Er", "As", "As", "Er", "Er", "As", "As", "Er", "Er", "Er", "Er", "As", "As", "Er", "Er", "Er", "Er", "As", "As", "As", "As", "Er", "Er", "Er", "Er", "As", "As", "As", "As", "Er", "Er", "Er", "Er", "As", "As", "As", "As"], "cartesian_positions_angstrom": [[3.847, 5.614, -14.642], [7.691, 5.651, -14.632], [0.031, 2.826, -14.596], [3.801, 2.767, -14.599], [3.841, 8.49, -14.609], [7.685, 8.512, -14.553], [7.654, 11.458, -14.316], [3.849, 11.421, -14.282], [5.725, 5.576, -12.6], [1.965, 5.667, -12.612], [1.92, 2.784, -12.485], [2.003, 8.436, -12.479], [5.683, 8.371, -12.472], [1.827, 11.316, -12.187], [5.806, 11.181, -12.135], [7.476, 3.487, -11.577], [4.137, 3.128, -11.546], [7.697, 7.851, -11.376], [3.872, 5.306, -10.4], [0.021, 5.619, -10.301], [7.57, 1.596, -10.216], [3.836, 10.508, -10.174], [7.704, 9.851, -10.206], [3.892, 1.443, -9.874], [1.994, 5.691, -8.97], [5.732, 5.713, -8.976], [5.739, 9.8, -8.885], [1.959, 9.784, -8.875], [1.823, 1.85, -8.813], [5.826, 1.861, -8.653], [1.98, 7.715, -7.644], [5.729, 7.732, -7.652], [1.894, 3.825, -7.517], [5.786, 3.873, -7.474], [1.888, 0.017, -7.375], [5.794, 11.522, -7.321], [3.832, 0.001, -6.07], [3.834, 3.851, -6.144], [3.855, 7.692, -6.181], [0.008, -0.008, -6.027], [0.004, 3.858, -6.112], [0.002, 7.702, -6.243], [3.846, 1.923, -4.76], [3.846, 5.77, -4.76], [3.846, 9.616, -4.76], [0.0, 1.923, -4.76], [0.0, 5.77, -4.76], [0.0, 9.616, -4.76], [5.77, 9.616, -3.4], [5.77, 1.923, -3.4], [5.77, 5.77, -3.4], [1.923, 9.616, -3.4], [1.923, 1.923, -3.4], [1.923, 5.77, -3.4], [5.77, 11.539, -2.04], [5.77, 3.846, -2.04], [5.77, 7.693, -2.04], [1.923, 11.539, -2.04], [1.923, 3.846, -2.04], [1.923, 7.693, -2.04], [0.0, 7.693, -0.68], [0.0, 0.0, -0.68], [0.0, 3.846, -0.68], [3.846, 7.693, -0.68], [3.846, 0.0, -0.68], [3.846, 3.846, -0.68], [0.0, 9.616, 0.68], [0.0, 1.923, 0.68], [0.0, 5.77, 0.68], [3.846, 9.616, 0.68], [3.846, 1.923, 0.68], [3.846, 5.77, 0.68], [1.923, 5.77, 2.04], [1.923, 9.616, 2.04], [1.923, 1.923, 2.04], [5.77, 5.77, 2.04], [5.77, 9.616, 2.04], [5.77, 1.923, 2.04], [1.923, 7.693, 3.4], [1.923, 11.539, 3.4], [1.923, 3.846, 3.4], [5.77, 7.693, 3.4], [5.77, 11.539, 3.4], [5.77, 3.846, 3.4], [3.846, 3.846, 4.76], [3.846, 7.693, 4.76], [3.846, 0.0, 4.76], [0.0, 3.846, 4.76], [0.0, 7.693, 4.76], [0.0, 0.0, 4.76], [3.846, 5.769, 6.094], [3.838, 9.619, 6.151], [3.853, 1.919, 6.151], [7.692, 5.769, 6.094], [7.7, 9.619, 6.151], [7.684, 1.919, 6.151], [1.922, 5.811, 7.433], [5.768, 5.724, 7.433], [1.922, 1.942, 7.516], [5.769, 9.594, 7.515], [5.768, 1.959, 7.561], [1.922, 9.577, 7.562], [5.768, 7.61, 8.784], [1.922, 3.925, 8.785], [1.921, 0.002, 8.907], [5.768, 11.533, 8.906], [1.922, 7.629, 8.932], [5.768, 3.906, 8.931], [7.69, 11.537, 10.298], [3.845, 11.535, 10.298], [3.935, 7.494, 10.245], [0.088, 4.039, 10.245], [3.755, 4.038, 10.245], [7.601, 7.494, 10.244], [0.256, 2.115, 11.557], [3.585, 2.112, 11.555], [7.431, 9.42, 11.554], [4.102, 9.419, 11.557], [5.765, 5.608, 11.971], [1.919, 5.921, 11.972], [1.92, 8.755, 12.454], [5.765, 2.776, 12.456], [5.765, 11.488, 12.656], [1.918, 0.046, 12.657], [3.842, 5.764, 14.192], [7.687, 5.764, 14.191], [3.876, 2.836, 14.571], [7.649, 2.835, 14.573], [3.803, 8.695, 14.569], [0.033, 8.695, 14.568], [3.84, 11.535, 14.653], [7.687, 11.535, 14.654], [5.762, 11.532, 16.697], [5.766, 5.779, 16.408], [1.918, 11.539, 16.698], [1.918, 5.75, 16.406], [1.917, 8.647, 16.565], [1.916, 2.901, 16.549], [5.765, 8.627, 16.537], [5.762, 2.884, 16.571], [3.843, 8.646, 18.643], [3.835, 2.885, 18.646], [7.686, 8.645, 18.646], [7.691, 2.886, 18.647], [7.69, 5.762, 18.527], [7.684, 11.538, 18.759], [3.842, 5.763, 18.524], [3.839, 11.538, 18.765], [1.926, 5.768, 20.607], [1.908, 11.537, 20.85], [5.763, 5.772, 20.596], [5.765, 11.525, 20.844], [5.76, 2.876, 20.717], [5.759, 8.661, 20.702], [1.918, 2.876, 20.74], [1.924, 8.65, 20.696]]}}, {"contact_face": "(100)", "contact_strains_percent": [5.9, 5.9], "area_angstrom2": 74.0, "formula": "As20Er22Si80", "electron_barrier_eV": 0.07, "hole_barrier_eV": 1.04, "interface_energy_J_per_m2": 1.55, "k_mesh": [4, 4, 1], "largest_force_eV_per_angstrom": 0.075, "relaxation_settled": true, "thickest_mixed_layer_angstrom": 0.3, "contact_atoms": 42, "contact_atoms_over_3.6_angstrom_from_the_semiconductors": 26, "structure_from_the_learned_potential": {"lattice_angstrom": [[3.846, 7.693, 0.0], [-7.693, 3.846, 0.0], [3.405, -0.74, 36.8]], "species": ["As", "Er", "Er", "As", "As", "Er", "As", "Er", "Er", "As", "As", "Er", "Er", "Er", "As", "As", "Si", "Si", "Si", "Si", "Er", "Si", "Si", "Si", "Si", "Si", "Si", "Si", "Si", "Si", "Si", "Si", "Si", "Si", "Si", "Si", "Si", "Si", "Si", "Si", "Si", "Si", "Si", "Si", "Si", "Si", "Si", "Si", "Si", "Si", "Si", "Si", "Si", "Si", "Si", "Si", "Si", "Si", "Si", "Si", "Si", "Si", "Si", "Si", "Si", "Si", "Si", "Si", "Si", "Si", "Si", "Si", "Si", "Si", "Si", "Si", "Si", "Si", "Si", "Si", "Si", "Si", "Si", "Si", "Si", "Si", "Si", "Si", "Si", "Si", "Si", "Si", "Si", "Er", "Si", "Si", "Si", "Si", "As", "As", "Er", "Er", "Er", "As", "As", "Er", "Er", "As", "Er", "As", "As", "Er", "Er", "As", "Er", "Er", "Er", "Er", "As", "As", "As", "As"], "cartesian_positions_angstrom": [[0.27, 1.337, -15.599], [-0.75, 4.21, -15.578], [1.167, 8.082, -15.58], [2.143, 5.154, -15.518], [-3.664, 3.252, -15.494], [-2.688, 9.983, -15.501], [-1.698, 7.116, -15.486], [-4.531, 6.116, -15.473], [0.197, 1.342, -12.835], [-0.762, 4.149, -12.761], [1.321, 8.083, -12.771], [2.066, 5.333, -12.709], [-1.588, 7.027, -12.619], [-3.596, 3.174, -12.582], [-4.534, 6.291, -12.488], [-2.768, 9.954, -12.49], [-3.881, 5.211, -10.368], [-3.612, 10.365, -10.208], [-0.032, 9.196, -10.165], [0.006, 6.761, -10.165], [-0.171, 3.938, -10.035], [0.009, 1.186, -9.986], [2.013, 5.913, -9.057], [-2.028, 5.919, -8.961], [-5.684, 5.676, -8.87], [-1.862, 9.675, -8.768], [-1.987, 1.805, -8.785], [1.933, 3.889, -7.638], [-1.927, 3.894, -7.554], [-2.005, 7.731, -7.466], [1.946, 7.643, -7.391], [-5.716, 3.868, -7.382], [-0.038, 7.674, -6.122], [-3.794, 3.851, -6.095], [-3.907, 7.704, -6.13], [-7.663, 3.84, -6.075], [0.017, 3.865, -6.188], [0.0, 9.616, -4.76], [-3.846, 5.77, -4.76], [-3.846, 9.616, -4.76], [0.0, 1.923, -4.76], [0.0, 5.77, -4.76], [1.923, 5.77, -3.4], [-1.923, 1.923, -3.4], [-1.923, 5.77, -3.4], [-1.923, 9.616, -3.4], [-5.77, 5.77, -3.4], [1.923, 7.693, -2.04], [-1.923, 3.846, -2.04], [-1.923, 7.693, -2.04], [-5.77, 3.846, -2.04], [-5.77, 7.693, -2.04], [-3.846, 7.693, -0.68], [-7.693, 3.846, -0.68], [0.0, 3.846, -0.68], [0.0, 7.693, -0.68], [-3.846, 3.846, -0.68], [-3.846, 9.616, 0.68], [0.0, 1.923, 0.68], [0.0, 5.77, 0.68], [0.0, 9.616, 0.68], [-3.846, 5.77, 0.68], [-1.923, 5.77, 2.04], [-1.923, 9.616, 2.04], [-5.77, 5.77, 2.04], [1.923, 5.77, 2.04], [-1.923, 1.923, 2.04], [-1.923, 7.693, 3.4], [-5.77, 3.846, 3.4], [-5.77, 7.693, 3.4], [1.923, 7.693, 3.4], [-1.923, 3.846, 3.4], [0.0, 3.846, 4.76], [0.0, 7.693, 4.76], [-3.846, 3.846, 4.76], [-3.846, 7.693, 4.76], [-3.846, 11.539, 4.76], [0.037, 5.788, 6.12], [-0.013, 9.596, 6.188], [-3.878, 5.776, 6.074], [-3.786, 9.606, 6.131], [-0.052, 1.919, 6.093], [-5.825, 5.749, 7.381], [-1.948, 5.823, 7.389], [2.004, 5.73, 7.463], [-1.916, 1.876, 7.554], [-1.928, 9.574, 7.635], [-1.856, 3.966, 8.779], [1.867, 3.788, 8.767], [-5.851, 3.939, 8.865], [2.028, 7.54, 8.961], [-2.013, 7.552, 9.056], [-3.852, 4.582, 9.986], [-3.678, 1.831, 10.037], [-0.006, 6.704, 10.164], [0.034, 4.271, 10.163], [-4.078, 6.942, 10.208], [0.038, 0.556, 10.364], [-3.15, 11.011, 12.478], [-4.92, 7.35, 12.486], [-0.245, 2.591, 12.576], [1.589, 6.434, 12.607], [-2.062, 8.126, 12.704], [-1.312, 5.379, 12.768], [-3.077, 1.622, 12.759], [-4.034, 4.427, 12.834], [-6.999, 3.498, 15.465], [1.706, 6.348, 15.48], [-4.996, 7.321, 15.497], [-0.173, 2.518, 15.49], [-2.134, 8.312, 15.514], [-1.159, 5.38, 15.574], [-3.082, 1.554, 15.572], [-4.108, 4.434, 15.598], [-4.062, 4.435, 18.398], [-0.215, 2.512, 18.397], [-2.138, 8.282, 18.396], [1.709, 6.359, 18.395], [-6.961, 3.475, 18.351], [-3.1, 1.545, 18.437], [-5.025, 7.331, 18.36], [-1.165, 5.402, 18.444]]}, "structure_relaxed_in_r2scan": {"lattice_angstrom": [[3.846, 7.693, 0.0], [-7.693, 3.846, 0.0], [3.391, -0.722, 36.628]], "species": ["As", "Er", "Er", "As", "As", "Er", "As", "Er", "Er", "As", "As", "Er", "Er", "Er", "As", "As", "Si", "Si", "Si", "Si", "Er", "Si", "Si", "Si", "Si", "Si", "Si", "Si", "Si", "Si", "Si", "Si", "Si", "Si", "Si", "Si", "Si", "Si", "Si", "Si", "Si", "Si", "Si", "Si", "Si", "Si", "Si", "Si", "Si", "Si", "Si", "Si", "Si", "Si", "Si", "Si", "Si", "Si", "Si", "Si", "Si", "Si", "Si", "Si", "Si", "Si", "Si", "Si", "Si", "Si", "Si", "Si", "Si", "Si", "Si", "Si", "Si", "Si", "Si", "Si", "Si", "Si", "Si", "Si", "Si", "Si", "Si", "Si", "Si", "Si", "Si", "Si", "Si", "Er", "Si", "Si", "Si", "Si", "As", "As", "Er", "Er", "Er", "As", "As", "Er", "Er", "As", "Er", "As", "As", "Er", "Er", "As", "Er", "Er", "Er", "Er", "As", "As", "As", "As"], "cartesian_positions_angstrom": [[0.273, 1.332, -15.533], [-0.727, 4.202, -15.522], [1.149, 8.076, -15.522], [2.153, 5.146, -15.457], [-3.662, 3.242, -15.433], [-2.681, 9.991, -15.463], [-1.697, 7.105, -15.437], [-4.542, 6.104, -15.421], [0.157, 1.318, -12.809], [-0.75, 4.137, -12.718], [1.304, 8.071, -12.736], [2.072, 5.341, -12.684], [-1.562, 7.04, -12.626], [-3.587, 3.177, -12.55], [-4.511, 6.284, -12.461], [-2.759, 9.97, -12.472], [-3.89, 5.204, -10.355], [-3.621, 10.38, -10.206], [-0.032, 9.213, -10.163], [-0.031, 6.778, -10.171], [-0.193, 3.955, -10.035], [0.02, 1.198, -9.979], [1.966, 5.902, -9.076], [-2.03, 5.915, -8.957], [-5.687, 5.686, -8.862], [-1.867, 9.688, -8.769], [-1.978, 1.82, -8.788], [1.929, 3.891, -7.629], [-1.928, 3.895, -7.54], [-2.007, 7.736, -7.477], [1.943, 7.64, -7.415], [-5.723, 3.875, -7.384], [-0.04, 7.674, -6.13], [-3.802, 3.848, -6.098], [-3.903, 7.705, -6.131], [-7.672, 3.843, -6.083], [0.016, 3.861, -6.181], [0.0, 9.616, -4.76], [-3.846, 5.77, -4.76], [-3.846, 9.616, -4.76], [0.0, 1.923, -4.76], [0.0, 5.77, -4.76], [1.923, 5.77, -3.4], [-1.923, 1.923, -3.4], [-1.923, 5.77, -3.4], [-1.923, 9.616, -3.4], [-5.77, 5.77, -3.4], [1.923, 7.693, -2.04], [-1.923, 3.846, -2.04], [-1.923, 7.693, -2.04], [-5.77, 3.846, -2.04], [-5.77, 7.693, -2.04], [-3.846, 7.693, -0.68], [-7.693, 3.846, -0.68], [0.0, 3.846, -0.68], [0.0, 7.693, -0.68], [-3.846, 3.846, -0.68], [-3.846, 9.616, 0.68], [0.0, 1.923, 0.68], [0.0, 5.77, 0.68], [0.0, 9.616, 0.68], [-3.846, 5.77, 0.68], [-1.923, 5.77, 2.04], [-1.923, 9.616, 2.04], [-5.77, 5.77, 2.04], [1.923, 5.77, 2.04], [-1.923, 1.923, 2.04], [-1.923, 7.693, 3.4], [-5.77, 3.846, 3.4], [-5.77, 7.693, 3.4], [1.923, 7.693, 3.4], [-1.923, 3.846, 3.4], [0.0, 3.846, 4.76], [0.0, 7.693, 4.76], [-3.846, 3.846, 4.76], [-3.846, 7.693, 4.76], [-3.846, 11.539, 4.76], [0.04, 5.788, 6.132], [-0.017, 9.602, 6.182], [-3.868, 5.773, 6.084], [-3.791, 9.604, 6.133], [-0.046, 1.921, 6.1], [-5.817, 5.741, 7.387], [-1.943, 5.823, 7.417], [2.007, 5.728, 7.481], [-1.92, 1.875, 7.544], [-1.929, 9.573, 7.632], [-1.87, 3.95, 8.792], [1.867, 3.774, 8.774], [-5.852, 3.931, 8.868], [2.03, 7.547, 8.963], [-1.966, 7.56, 9.078], [-3.866, 4.571, 9.987], [-3.651, 1.812, 10.047], [0.029, 6.685, 10.178], [0.032, 4.249, 10.168], [-4.072, 6.929, 10.213], [0.044, 0.565, 10.363], [-3.177, 11.026, 12.472], [-4.929, 7.339, 12.481], [-0.254, 2.593, 12.561], [1.564, 6.423, 12.637], [-2.068, 8.122, 12.698], [-1.298, 5.392, 12.752], [-3.089, 1.633, 12.731], [-3.998, 4.451, 12.821], [-6.99, 3.509, 15.438], [1.705, 6.354, 15.452], [-5.004, 7.315, 15.48], [-0.176, 2.524, 15.448], [-2.146, 8.314, 15.474], [-1.141, 5.384, 15.539], [-3.11, 1.564, 15.538], [-4.112, 4.435, 15.548], [-4.069, 4.442, 18.324], [-0.222, 2.52, 18.326], [-2.145, 8.29, 18.326], [1.701, 6.366, 18.325], [-6.969, 3.48, 18.282], [-3.106, 1.55, 18.356], [-5.031, 7.337, 18.293], [-1.169, 5.407, 18.368]]}}], "notes_on_the_results": {"notes": ["the chemical potentials given are in the middle of the range that the two crystals allow; the search could add or remove atoms at those, as if from a reservoir, and the interface energy includes what that gained; had the two crystals been their only source, with pure elements left over, the same cells would give about 1.9 J/m², or less if those elements reacted in turn", "at electron barriers under 0.11 eV the Fermi level is inside r²SCAN's own conduction band, whose electrons may hold the barrier up"]}, "run_times": ["structure search with the learned potential PET-MAD, 5 runs (104 to 156 atoms): 433 to 733 s each on 16 vCPUs (AMD EPYC, Intel Xeon).", "r²SCAN relaxation in our DFT code, 2 runs (122 to 156 atoms): 83 to 187 s each on 16 vCPUs (AMD EPYC, Intel Xeon).", "r²SCAN single point in our DFT code (156 atoms): 537 s on 16 vCPUs (AMD EPYC).", "r²SCAN single point in our DFT code (122 atoms): 103 s on 16 vCPUs (AMD EPYC)."]}